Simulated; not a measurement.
{"formula": "FeNi5Al6", "space_group": "Cmmm", "property": "magnetic ground state among collinear orders", "method": {"name": "r²SCAN", "program": "dft", "known_error": "On metals of V to Ni other than oxides and halides in our tests, it told rightly whether a magnet has a net moment or is an antiferromagnet in 82 of 96, made strong magnets' net moments 14% too large on average, and gave moments to 13 of 22 that have no magnetic order. Its competing phases and elements may have used any of our builds. Put on one zero, their energies agreed within 0.13 meV per atom in nine of ten, but about one magnetic run in fifty ended in another state."}, "notes": ["The moments are spins alone, and a site's is that within a sphere whose radius is about 0.4 of its atom's shortest bond.", "A label such as Ni1 counts that element's sites, in the structure's order.", "The polarisation is averaged over about 0.1 eV.", "Moments that are too large can reverse the polarisation's sign, as they do in iron.", "r²SCAN puts the magnetic metals Cr, Fe and Co too low in energy beside many of their compounds, so one that has been made can seem unstable, most of all where that element is among its competing phases.", "In our tests r²SCAN made most magnetic metals' net moments too large, a few by over half. A weak moment can be several times too large, and even a large one may not be real."], "caution": "Some of these results are doubtful; see the notes after them.", "structure": {"cell": {"a": 4.042, "b": 12.132, "c": 5.767}, "sites": [["Fe", "2a", 0, 0, 0], ["Ni", "2d", 0, 0, 0.5], ["Ni", "4i", 0, 0.3308, 0], ["Ni", "4j", 0, 0.3306, 0.5], ["Al", "4l", 0, 0.5, 0.2491], ["Al", "8n", 0, 0.1653, 0.2496]], "relaxed_in": "r²SCAN", "starting_structure": "a calculated one from the Alexandria database"}, "values": {"magnetic_order": "ferromagnetic", "kind_of_order_is_decided_in_this_method": true, "net_moment_μB_per_formula_unit": 1.72, "magnetisation_T": 0.14, "site_moments_μB": {"Fe": 1.47, "Ni1": 0.1, "Ni2": 0.17}, "spin_polarisation_at_fermi_level_percent": 8, "list_of_orders": [{"order": "parallel spins", "energy_meV_per_magnetic_atom": 0}, {"order": "spins opposed in all of the Fe–Fe pairs at 4.04 Å, none at 5.77 Å and half at 6.39 Å", "energy_meV_per_magnetic_atom": 24}, {"order": "spins opposed in half of the Fe–Fe pairs at 4.04 Å, none at 5.77 Å and 1/4 at 6.39 Å", "energy_meV_per_magnetic_atom": 37}, {"order": "spins opposed in none of the Fe–Fe pairs at 4.04 Å, none at 5.77 Å and all at 6.39 Å", "energy_meV_per_magnetic_atom": 54}]}, "ground_state": {"method": "r²SCAN", "program": "dft", "energy_above_hull_meV_per_atom": 10}, "notes_on_the_results": {"notes": ["By their coarse meshes of k-points, the list's energies can be several meV off.", "This is the lowest state found from 12 collinear starts. The list's distances and energies, per Fe, are from rougher runs with fewer k-points, on the structure relaxed from parallel spins. With the two compared states relaxed and with the full k-points, the best other state lies 24 meV per Fe higher. The list leaves out further states, from +54 up."]}}